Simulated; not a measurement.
{"material": "amorphous SiO₂/largely crystalline HfO₂ with an oxide layer of 75% Al and 25% Li", "family": "dipole layers between amorphous silica and largely crystalline hafnia", "design": {"dopant": "Al", "codopant": "Li", "share": 25}, "added_cations_1e14_per_cm2": {"Al": 5.44, "Li": 1.81}, "method": "Learned potentials made this structure. NEP89 quenched the two films, and PET-MAD relaxed them, and then, with every mass set to 25 u, melted the middle of the stack at 5000 K, held it at 3200 K for 4.5 ps, cooled it to 1400 K in 9 ps and then to 100 K, and relaxed it. r²SCAN at 500 eV (PAW, Γ point, dipole correction) then relaxed it for up to 12 steps, towards 0.12 eV/Å. Atoms tagged 0 stayed where the potentials put them, and those tagged 2 moved as one body. The undoped stacks' and crystalline oxides' values were calculated beforehand in the DFT code, with the same PAW files. A threshold shift is the vacuum step of a blank, which is the same stack with a layer of HfO₂, less this stack's.", "check_against_measurements": "This method missed its check: for six elements, differences between mean shifts were 0.32 V off, where 0.25 was allowed and predicting no change gives 0.44. That supports a large change's direction, and not its size. The other quantities are unchecked. Measured with Al alone, in other stacks: +40 mV for each 10¹⁴/cm² (Suarez-Segovia et al., IEEE Electron Device Letters), and +0.12 V for 0.56 nm of its oxide (Zheng et al., IEEE Transactions on Electron Devices, 2022). No measured shift was compared for Li.", "limits": "There is no silicon channel, gate metal or fixed charge, and the layer was put at the interface by hand. The potentials have no explicit long-range electrostatics. PET-MAD's energies favour large dipoles more than r²SCAN's do, so it probably exaggerates differences between layers. The slab's free faces can set its gap. The melt's height is fixed by an assumed volume for each oxide, which the added thickness mostly repeats.", "note": "This is one small glass. Its step scatters from glass to glass by 0.6 to 1.2 V, depending on the layer, so only the mean of many is a prediction. A state's shares are as the DFT code divides it among the atoms, and another division would give other shares.", "zero_of_the_shifts": "The blank only adds HfO₂ to HfO₂, which should shift nothing, yet its vacuum step lies 0.26 ± 0.05 V from that of the stack with no layer, for an unknown cause. So the zero of these shifts is unsure by about that much, and those from the blank were mostly more negative than the measured ones.", "threshold_shift_of_all_cells_V": {"mean": -0.305, "standard_error": 0.081, "cells": 128, "mean_from_the_stack_with_no_layer": -0.041}, "r2SCAN": {"vacuum_step_hafnia_less_silica_eV": 0.034, "slab_gap_eV": 4.112, "highest_filled_state_shares": {"Si": 0.0, "O": 0.95, "Hf": 0.04, "Al": 0.01, "Li": 0.0}, "lowest_empty_state_shares": {"Si": 0.26, "O": 0.7, "Hf": 0.01, "Al": 0.01, "Li": 0.02}, "threshold_shift_V": -2.055, "largest_force_left_eV_per_angstrom": 0.069, "dopants": {"Al": {"effective_coordination_number": 4.05, "oxygen_bond_angstrom": 1.79, "share_of_its_oxygens_on_Si": 0.3, "share_of_its_oxygens_on_Hf": 0.65}, "Li": {"effective_coordination_number": 2.68, "oxygen_bond_angstrom": 1.937, "share_of_its_oxygens_on_Si": 0.67, "share_of_its_oxygens_on_Hf": 0.33}}, "Si_O_Si_bridges": 44, "oxygens_on_one_Si": 8, "O_O_bonds": 0}, "structure_from_the_learned_potentials": {"cell_angstrom": [10.5, 10.5, 28.0], "elements": "Si O O Si O O Si O O O O O O O O O O O Si Si O Si O O O O Si Si O O Si O O Si Si O Si O Si Si O O O O Si Si O O O O O O O Si Si O O O Si Si Si O O Si O O O Si O O O Si O Hf Hf O Hf O O O Hf O O Hf O O O O O O Hf Hf Hf O O O O Hf O Hf Hf O O Hf Hf O O Hf O Hf Hf O Hf O Hf O Hf O O O O O Hf O O Hf O O O Hf O O O O O O O O O O O Hf O Hf O Al O O O O Al O Al Al Al Al Li O O O O Li", "tags": "110110010111001001101111011001000100010100000111100100100011011010001010111222122112212221121211222211121221122221121111221122121121211221221112111111111111111111", "positions_angstrom": [[4.195, 9.617, 11.442], [3.422, 6.768, 9.704], [6.627, 9.704, 5.389], [9.578, 1.072, 10.94], [7.69, 6.323, 12.157], [6.718, 4.893, 7.583], [4.509, 2.993, 8.296], [5.882, 2.938, 9.158], [7.6, 8.615, 7.681], [0.182, 0.537, 12.105], [5.227, 5.661, 11.318], [6.991, 9.665, 9.983], [5.556, 5.339, 5.246], [1.045, 4.351, 5.906], [4.14, 9.8, 9.846], [8.348, 3.036, 8.246], [1.243, 9.675, 5.52], [7.513, 4.711, 10.189], [1.468, 4.744, 11.806], [0.204, 8.68, 6.296], [4.219, 8.037, 11.811], [7.146, 10.122, 11.537], [2.818, 10.235, 12.031], [0.803, 4.67, 13.282], [4.457, 6.346, 7.365], [8.038, 1.001, 11.421], [3.887, 6.572, 11.234], [7.862, 9.688, 6.466], [9.864, 2.401, 6.209], [0.346, 4.972, 10.533], [4.021, 10.445, 8.405], [7.293, 3.114, 5.798], [2.915, 6.08, 5.272], [0.706, 3.43, 9.87], [3.371, 5.82, 8.428], [4.822, 3.277, 6.716], [7.117, 3.914, 8.826], [9.857, 0.118, 9.66], [1.555, 5.878, 6.162], [6.75, 6.006, 10.907], [3.652, 4.265, 8.845], [3.831, 10.454, 5.285], [1.917, 5.953, 7.743], [3.85, 1.557, 8.495], [6.113, 4.17, 6.244], [1.273, 9.703, 12.109], [6.697, 7.114, 9.729], [9.277, 2.194, 13.575], [5.569, 10.285, 12.058], [1.891, 1.73, 6.138], [5.171, 9.845, 7.424], [1.922, 3.326, 11.013], [8.015, 0.734, 6.954], [0.844, 2.901, 6.642], [8.203, 2.741, 14.641], [9.223, 9.119, 5.788], [2.683, 10.059, 7.57], [0.941, 3.118, 8.256], [10.381, 9.087, 9.467], [7.601, 8.364, 9.26], [2.395, 0.167, 6.083], [2.672, 5.801, 11.958], [8.013, 9.087, 12.372], [8.362, 2.306, 6.775], [0.96, 8.898, 10.697], [4.749, 7.971, 5.366], [0.517, 7.113, 5.904], [4.431, 6.442, 5.751], [9.142, 8.066, 9.718], [0.293, 8.938, 7.903], [9.965, 2.562, 10.461], [5.069, 9.499, 5.825], [1.181, 7.244, 15.447], [6.244, 2.171, 18.607], [9.102, 0.318, 17.13], [3.669, 9.08, 20.935], [4.787, 7.332, 21.224], [6.152, 0.329, 22.696], [2.153, 7.323, 18.218], [3.668, 5.585, 20.936], [4.784, 0.33, 21.221], [10.251, 7.251, 19.157], [5.419, 2.541, 16.838], [7.45, 9.074, 22.325], [3.669, 2.082, 20.934], [9.893, 10.364, 15.193], [8.92, 5.578, 20.936], [6.196, 2.074, 20.738], [8.594, 0.324, 22.746], [7.433, 7.211, 18.16], [10.474, 5.697, 15.0], [2.202, 9.079, 22.328], [1.042, 5.482, 18.537], [3.345, 3.832, 22.748], [4.598, 5.682, 17.058], [4.964, 3.836, 19.057], [8.594, 3.823, 22.745], [4.784, 3.833, 21.222], [8.599, 7.326, 22.752], [7.447, 2.074, 22.322], [5.133, 9.107, 15.134], [10.013, 8.721, 17.061], [1.894, 9.712, 16.344], [2.199, 2.081, 22.324], [3.092, 7.032, 16.419], [0.903, 3.831, 22.698], [8.921, 9.074, 20.935], [1.16, 9.145, 18.571], [1.603, 1.442, 14.46], [10.038, 7.326, 21.227], [10.034, 3.826, 21.222], [0.95, 9.069, 20.744], [7.449, 5.575, 22.325], [6.673, 8.167, 14.495], [6.037, 9.017, 18.517], [3.351, 7.333, 22.754], [1.382, 1.915, 18.634], [5.02, 7.341, 19.205], [0.022, 2.03, 17.17], [2.041, 5.152, 16.566], [6.198, 9.072, 20.74], [6.157, 7.326, 22.698], [3.648, 3.772, 17.097], [2.264, 3.827, 18.73], [6.153, 3.829, 22.696], [2.199, 5.581, 22.328], [2.291, 0.166, 18.959], [0.946, 2.074, 20.74], [7.349, 4.252, 18.109], [9.016, 3.468, 17.384], [6.197, 5.576, 20.74], [4.739, 8.617, 16.998], [0.947, 5.575, 20.742], [10.192, 3.93, 19.042], [8.156, 1.815, 18.406], [3.345, 0.332, 22.746], [8.918, 2.073, 20.932], [9.282, 6.976, 14.255], [0.908, 7.325, 22.703], [0.903, 0.331, 22.697], [5.337, 0.371, 19.049], [6.012, 5.685, 18.566], [7.373, 9.865, 17.329], [10.035, 0.325, 21.222], [8.926, 4.136, 15.28], [5.18, 2.299, 15.097], [0.95, 9.096, 13.524], [9.894, 5.727, 17.086], [3.822, 3.417, 15.064], [6.646, 2.735, 14.2], [10.492, 1.006, 13.99], [10.213, 0.148, 18.96], [2.633, 0.758, 15.725], [0.561, 8.95, 15.332], [7.903, 7.653, 13.389], [9.152, 7.29, 17.771], [2.211, 3.192, 14.223], [4.395, 0.605, 15.073], [2.723, 1.926, 17.054], [3.757, 7.857, 14.721], [8.238, 1.886, 16.016], [9.082, 5.01, 11.411]]}, "structure_after_r2SCAN": {"cell_angstrom": [10.5, 10.5, 28.0], "elements": "Si O O Si O O Si O O O O O O O O O O O Si Si O Si O O O O Si Si O O Si O O Si Si O Si O Si Si O O O O Si Si O O O O O O O Si Si O O O Si Si Si O O Si O O O Si O O O Si O Hf Hf O Hf O O O Hf O O Hf O O O O O O Hf Hf Hf O O O O Hf O Hf Hf O O Hf Hf O O Hf O Hf Hf O Hf O Hf O Hf O O O O O Hf O O Hf O O O Hf O O O O O O O O O O O Hf O Hf O Al O O O O Al O Al Al Al Al Li O O O O Li", "tags": "110110010111001001101111011001000100010100000111100100100011011010001010111222122112212221121211222211121221122221121111221122121121211221221112111111111111111111", "positions_angstrom": [[4.19, 9.612, 11.422], [3.437, 6.762, 9.702], [6.627, 9.704, 5.389], [9.532, 1.055, 10.889], [7.75, 6.317, 12.092], [6.718, 4.893, 7.583], [4.509, 2.993, 8.296], [5.881, 2.94, 9.15], [7.6, 8.615, 7.681], [0.149, 0.464, 11.999], [5.251, 5.644, 11.307], [6.938, 9.622, 9.965], [5.556, 5.339, 5.246], [1.045, 4.351, 5.906], [4.154, 9.79, 9.828], [8.348, 3.036, 8.246], [1.243, 9.675, 5.52], [7.536, 4.689, 10.181], [1.508, 4.712, 11.731], [0.204, 8.68, 6.296], [4.248, 8.033, 11.771], [7.126, 10.109, 11.505], [2.802, 10.234, 11.964], [0.793, 4.563, 13.162], [4.457, 6.346, 7.365], [7.981, 0.995, 11.326], [3.915, 6.56, 11.229], [7.862, 9.688, 6.466], [9.864, 2.401, 6.209], [0.375, 4.955, 10.471], [4.021, 10.445, 8.405], [7.293, 3.114, 5.798], [2.915, 6.08, 5.272], [0.701, 3.404, 9.853], [3.371, 5.82, 8.428], [4.822, 3.277, 6.716], [7.117, 3.914, 8.826], [9.788, 0.103, 9.597], [1.555, 5.878, 6.162], [6.772, 5.985, 10.885], [3.652, 4.265, 8.845], [3.831, 10.454, 5.285], [1.917, 5.953, 7.743], [3.85, 1.557, 8.495], [6.113, 4.17, 6.244], [1.269, 9.665, 12.002], [6.691, 7.069, 9.685], [9.244, 2.165, 13.318], [5.559, 10.272, 12.051], [1.891, 1.73, 6.138], [5.171, 9.845, 7.424], [1.95, 3.294, 10.949], [8.015, 0.734, 6.954], [0.844, 2.901, 6.642], [8.108, 2.679, 14.351], [9.223, 9.119, 5.788], [2.683, 10.059, 7.57], [0.941, 3.118, 8.256], [10.346, 9.083, 9.44], [7.583, 8.339, 9.254], [2.395, 0.167, 6.083], [2.694, 5.773, 11.93], [8.021, 9.089, 12.322], [8.362, 2.306, 6.775], [0.997, 8.898, 10.571], [4.749, 7.971, 5.366], [0.517, 7.113, 5.904], [4.431, 6.442, 5.751], [9.124, 8.049, 9.711], [0.293, 8.938, 7.903], [9.966, 2.536, 10.424], [5.069, 9.499, 5.825], [1.189, 7.15, 15.228], [6.138, 2.02, 18.283], [8.958, 0.166, 16.815], [3.569, 8.929, 20.601], [4.686, 7.181, 20.89], [6.051, 0.178, 22.362], [2.073, 7.179, 17.937], [3.568, 5.434, 20.602], [4.684, 0.18, 20.887], [10.155, 7.127, 18.836], [5.334, 2.398, 16.508], [7.35, 8.923, 21.991], [3.569, 1.932, 20.6], [9.784, 10.232, 14.894], [8.819, 5.427, 20.602], [6.096, 1.924, 20.404], [8.494, 0.174, 22.413], [7.34, 7.08, 17.847], [10.51, 5.595, 14.86], [2.101, 8.928, 21.995], [0.969, 5.357, 18.249], [3.245, 3.682, 22.414], [4.524, 5.532, 16.729], [4.861, 3.69, 18.714], [8.494, 3.672, 22.412], [4.684, 3.682, 20.888], [8.499, 7.176, 22.419], [7.346, 1.923, 21.988], [5.119, 9.012, 14.926], [9.888, 8.575, 16.738], [1.767, 9.597, 16.1], [2.098, 1.93, 21.99], [3.068, 6.934, 16.154], [0.802, 3.68, 22.364], [8.821, 8.923, 20.601], [1.074, 9.025, 18.25], [1.541, 1.317, 14.233], [9.938, 7.175, 20.893], [9.934, 3.675, 20.888], [0.85, 8.919, 20.41], [7.349, 5.424, 21.991], [6.658, 8.024, 14.362], [5.945, 8.868, 18.222], [3.25, 7.182, 22.421], [1.265, 1.81, 18.312], [4.928, 7.184, 18.87], [-0.082, 1.875, 16.822], [1.916, 5.008, 16.229], [6.097, 8.922, 20.406], [6.057, 7.176, 22.364], [3.562, 3.641, 16.781], [2.186, 3.716, 18.414], [6.052, 3.678, 22.362], [2.098, 5.43, 21.994], [2.164, 0.061, 18.669], [0.846, 1.924, 20.406], [7.26, 4.093, 17.816], [8.919, 3.318, 17.087], [6.097, 5.425, 20.406], [4.594, 8.506, 16.75], [0.847, 5.424, 20.408], [10.124, 3.748, 18.713], [8.052, 1.656, 18.072], [3.245, 0.181, 22.412], [8.818, 1.923, 20.598], [9.36, 6.983, 14.154], [0.807, 7.175, 22.369], [0.803, 0.18, 22.363], [5.241, 0.222, 18.721], [5.928, 5.534, 18.251], [7.195, 9.731, 16.924], [9.935, 0.174, 20.888], [8.82, 4.053, 15.015], [5.099, 2.18, 14.771], [0.937, 8.915, 13.324], [9.807, 5.59, 16.835], [3.753, 3.302, 14.741], [6.563, 2.643, 13.871], [10.406, 0.975, 13.84], [10.084, -0.013, 18.62], [2.563, 0.6, 15.476], [0.439, 8.797, 15.076], [7.961, 7.631, 13.321], [9.053, 7.152, 17.466], [2.133, 3.042, 13.978], [4.312, 0.473, 14.801], [2.643, 1.798, 16.768], [3.754, 7.765, 14.467], [8.132, 1.758, 15.679], [9.126, 5.016, 11.45]]}, "run_times": ["melt and quench of 2 cells with the learned potential PET-MAD, 64 runs (162 atoms): 2,732 to 5,122 s each on 4 vCPUs (AMD EPYC, Intel Xeon).", "r²SCAN relaxation, 128 runs (162 atoms): 128 to 1,038 s each on 16 vCPUs (AMD EPYC, Intel Xeon).", "HSE06 single point, 4 runs (162 atoms): 562 to 957 s each on 16 vCPUs (AMD EPYC, Intel Xeon)."]}